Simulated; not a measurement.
{"material": "amorphous SiO₂/largely crystalline HfO₂ with an oxide layer of 75% Sn and 25% Ce", "family": "dipole layers between amorphous silica and largely crystalline hafnia", "design": {"dopant": "Sn", "codopant": "Ce", "share": 25}, "added_cations_1e14_per_cm2": {"Ce": 1.81, "Sn": 5.44}, "method": "Learned potentials made this structure. NEP89 quenched the two films, and PET-MAD relaxed them, and then, with every mass set to 25 u, melted the middle of the stack at 5000 K, held it at 3200 K for 4.5 ps, cooled it to 1400 K in 9 ps and then to 100 K, and relaxed it. r²SCAN at 500 eV (PAW, Γ point, dipole correction) then relaxed it for up to 12 steps, towards 0.12 eV/Å. Atoms tagged 0 stayed where the potentials put them, and those tagged 2 moved as one body. The undoped stacks' and crystalline oxides' values were calculated beforehand in the DFT code, with the same PAW files. A threshold shift is the vacuum step of a blank, which is the same stack with a layer of HfO₂, less this stack's.", "check_against_measurements": "This method missed its check: for six elements, differences between mean shifts were 0.32 V off, where 0.25 was allowed and predicting no change gives 0.44. That supports a large change's direction, and not its size. The other quantities are unchecked. No measured shift was compared for Ce. No measured shift was compared for Sn.", "limits": "There is no silicon channel, gate metal or fixed charge, and the layer was put at the interface by hand. The potentials have no explicit long-range electrostatics. PET-MAD's energies favour large dipoles more than r²SCAN's do, so it probably exaggerates differences between layers. The slab's free faces can set its gap. The melt's height is fixed by an assumed volume for each oxide, which the added thickness mostly repeats.", "note": "This is one small glass. Its step scatters from glass to glass by 0.6 to 1.2 V, depending on the layer, so only the mean of many is a prediction. A state's shares are as the DFT code divides it among the atoms, and another division would give other shares.", "zero_of_the_shifts": "The blank only adds HfO₂ to HfO₂, which should shift nothing, yet its vacuum step lies 0.26 ± 0.05 V from that of the stack with no layer, for an unknown cause. So the zero of these shifts is unsure by about that much, and those from the blank were mostly more negative than the measured ones. This layer's mean shift is negative from the blank and positive from the stack with no layer, so the calculation doesn't show which way it moves a threshold.", "threshold_shift_of_all_cells_V": {"mean": -0.17, "standard_error": 0.061, "cells": 120, "mean_from_the_stack_with_no_layer": 0.108}, "r2SCAN": {"vacuum_step_hafnia_less_silica_eV": -1.601, "slab_gap_eV": 1.487, "highest_filled_state_shares": {"Si": 0.0, "O": 0.95, "Hf": 0.05, "Sn": 0.0, "Ce": 0.0}, "lowest_empty_state_shares": {"Si": 0.0, "O": 0.05, "Hf": 0.0, "Sn": 0.0, "Ce": 0.95}, "threshold_shift_V": 0.229, "largest_force_left_eV_per_angstrom": 0.316, "dopants": {"Ce": {"effective_coordination_number": 5.48, "oxygen_bond_angstrom": 2.25, "share_of_its_oxygens_on_Si": 0.33, "share_of_its_oxygens_on_Hf": 0.5}, "Sn": {"effective_coordination_number": 4.78, "oxygen_bond_angstrom": 2.013, "share_of_its_oxygens_on_Si": 0.3, "share_of_its_oxygens_on_Hf": 0.4}}, "Si_O_Si_bridges": 42, "oxygens_on_one_Si": 12, "O_O_bonds": 0}, "structure_from_the_learned_potentials": {"cell_angstrom": [10.5, 10.5, 29.0], "elements": "Si Si Si O Si O Si O O O O Si Si Si Si O O Si O Si Si O O Si O Si O O Si O O Si O Si O Si Si O Si Si Si O O O O O O O O Si O O O O Si O O O O O O O O O O O O O O O O O O Hf Hf O O O O O O O O O Hf O O O O O O O O Hf O O O Hf O Hf O O Hf O Hf Hf Hf O O O Hf O O Hf Hf O O Hf O O Hf Hf O O O Hf Hf O O Hf Hf O Hf O O O O Hf Hf O O Hf O O O Sn O Sn Ce Sn Sn O Sn O O O O Ce O O O O Sn O O O O O", "tags": "101111000111011101011101101001101000010001110000010101001001000001010111211112112111222122212111221211221122222222112222112121111211212112121221111111111111111111111111", "positions_angstrom": [[9.168, 9.948, 16.157], [4.583, 10.281, 6.052], [4.408, 7.371, 10.303], [10.198, 10.355, 11.816], [8.856, 6.572, 12.135], [8.479, 3.983, 9.973], [7.96, 3.932, 8.438], [3.571, 0.845, 5.294], [2.392, 4.998, 7.556], [4.649, 1.181, 11.238], [5.781, 6.959, 9.559], [9.468, 7.093, 15.174], [2.43, 1.911, 5.811], [3.609, 10.445, 10.899], [4.584, 2.72, 10.555], [2.867, 0.575, 9.611], [4.439, 0.126, 7.655], [1.888, 3.872, 11.935], [9.932, 1.533, 7.311], [9.531, 3.789, 11.205], [8.945, 0.805, 11.394], [7.244, 6.727, 12.073], [4.771, 2.489, 8.833], [0.888, 9.344, 11.428], [4.434, 6.514, 11.68], [3.667, 1.329, 8.457], [3.137, 6.718, 9.589], [2.744, 3.464, 5.383], [8.448, 7.494, 6.609], [9.577, 6.838, 18.26], [2.33, 10.108, 11.831], [3.612, 7.319, 6.339], [6.218, 5.0, 14.098], [7.721, 10.218, 5.871], [0.664, 5.128, 5.69], [2.115, 6.365, 8.388], [6.062, 6.389, 8.078], [2.256, 5.257, 12.782], [2.249, 4.91, 5.932], [8.604, 1.15, 8.164], [9.87, 1.815, 5.707], [5.763, 3.688, 11.108], [0.584, 8.88, 9.864], [9.322, 7.196, 10.686], [9.361, 3.34, 5.369], [0.924, 1.578, 5.242], [7.606, 2.42, 7.979], [9.434, 7.773, 7.887], [8.337, 8.736, 5.569], [10.185, 7.592, 9.352], [4.711, 6.505, 7.218], [3.934, 3.422, 14.64], [7.852, 10.403, 7.483], [7.648, 0.275, 12.216], [9.651, 4.77, 6.113], [9.295, 4.494, 7.686], [0.662, 6.34, 9.044], [6.132, 10.405, 5.525], [3.072, 6.178, 5.283], [9.172, 4.976, 12.243], [4.128, 8.732, 5.753], [7.008, 7.414, 7.303], [8.808, 6.131, 5.779], [6.715, 4.896, 8.067], [2.352, 7.602, 7.349], [9.411, 7.209, 13.528], [8.712, 0.802, 5.127], [5.607, 5.078, 16.511], [2.51, 1.845, 7.438], [8.822, 0.807, 9.746], [10.404, 5.91, 15.753], [0.625, 3.94, 10.895], [8.471, 1.61, 23.799], [5.667, 8.589, 18.615], [8.185, 10.414, 19.74], [7.148, 8.594, 20.028], [1.373, 10.169, 18.1], [8.44, 3.361, 21.845], [1.134, 8.013, 12.318], [2.805, 9.016, 15.404], [0.786, 8.596, 23.873], [4.312, 8.633, 20.149], [9.742, 3.55, 18.076], [1.772, 8.535, 19.962], [4.595, 5.098, 22.329], [8.474, 8.603, 23.809], [8.438, 10.35, 21.853], [9.156, 9.89, 17.843], [5.715, 3.352, 22.033], [3.225, 1.603, 23.811], [8.444, 6.86, 21.843], [4.3, 1.49, 20.161], [0.47, 6.855, 22.044], [2.966, 3.386, 19.774], [1.779, 5.014, 19.322], [7.095, 1.657, 20.018], [3.226, 8.594, 23.799], [7.184, 6.852, 23.425], [3.156, 3.378, 10.991], [9.851, 5.107, 22.33], [6.605, 10.371, 18.336], [6.694, 6.811, 18.35], [7.179, 3.356, 23.425], [3.192, 6.832, 21.851], [8.21, 6.748, 19.773], [5.655, 1.691, 18.577], [9.851, 8.602, 22.342], [3.185, 10.355, 21.854], [3.186, 3.343, 21.845], [3.224, 5.09, 23.805], [9.851, 1.604, 22.337], [0.784, 1.604, 23.868], [0.781, 5.104, 23.863], [7.182, 10.354, 23.433], [0.232, 8.566, 18.516], [6.866, 3.331, 18.176], [0.463, 3.354, 22.047], [1.936, 10.35, 23.443], [6.035, 8.6, 23.857], [0.464, 10.351, 22.059], [8.437, 3.329, 19.69], [5.668, 5.026, 18.625], [6.03, 5.103, 23.854], [5.217, 8.154, 16.52], [8.471, 5.111, 23.796], [0.283, 5.22, 17.704], [2.2, 4.175, 14.734], [9.565, 1.539, 20.134], [4.306, 3.393, 18.351], [1.934, 6.846, 23.436], [2.801, 6.774, 19.786], [2.413, 1.401, 16.124], [4.594, 1.604, 22.335], [9.583, 5.098, 20.24], [6.032, 1.609, 23.858], [1.895, 1.775, 19.361], [9.996, 0.781, 15.833], [4.602, 8.598, 22.332], [2.816, 10.358, 19.613], [5.71, 10.353, 22.049], [9.637, 8.699, 20.193], [1.935, 3.35, 23.434], [5.716, 6.848, 22.034], [4.276, 5.159, 20.246], [7.101, 5.004, 20.04], [3.94, 0.188, 15.9], [5.364, 1.631, 16.475], [5.926, 5.317, 12.207], [2.937, 7.484, 13.343], [6.104, 6.697, 15.368], [3.218, 7.496, 16.608], [2.801, 6.15, 15.217], [5.713, 3.368, 15.416], [4.98, 10.499, 14.192], [7.764, 9.917, 15.363], [7.966, 6.896, 15.714], [4.117, 6.741, 18.279], [0.742, 1.722, 17.306], [4.311, 8.97, 10.642], [9.994, 8.542, 15.832], [4.072, 10.176, 17.979], [9.247, 2.335, 11.835], [6.858, 0.546, 14.018], [1.525, 2.983, 13.242], [4.89, 7.416, 13.984], [1.616, 7.129, 17.805], [7.095, 2.45, 14.362], [1.435, 3.908, 16.6]]}, "structure_after_r2SCAN": {"cell_angstrom": [10.5, 10.5, 29.0], "elements": "Si Si Si O Si O Si O O O O Si Si Si Si O O Si O Si Si O O Si O Si O O Si O O Si O Si O Si Si O Si Si Si O O O O O O O O Si O O O O Si O O O O O O O O O O O O O O O O O O Hf Hf O O O O O O O O O Hf O O O O O O O O Hf O O O Hf O Hf O O Hf O Hf Hf Hf O O O Hf O O Hf Hf O O Hf O O Hf Hf O O O Hf Hf O O Hf Hf O Hf O O O O Hf Hf O O Hf O O O Sn O Sn Ce Sn Sn O Sn O O O O Ce O O O O Sn O O O O O", "tags": "101111000111011101011101101001101000010001110000010101001001000001010111211112112111222122212111221211221122222222112222112121111211212112121221111111111111111111111111", "positions_angstrom": [[8.927, 9.635, 15.845], [4.583, 10.281, 6.052], [4.415, 7.358, 10.284], [10.135, 10.29, 11.834], [8.751, 6.394, 12.015], [8.384, 3.92, 9.985], [7.96, 3.932, 8.438], [3.571, 0.845, 5.294], [2.392, 4.998, 7.556], [4.63, 1.13, 11.26], [5.778, 6.994, 9.534], [9.311, 6.852, 14.988], [2.43, 1.911, 5.811], [3.585, 10.398, 10.904], [4.577, 2.665, 10.55], [2.884, 0.528, 9.593], [4.439, 0.126, 7.655], [1.776, 3.499, 11.716], [9.932, 1.533, 7.311], [9.418, 3.611, 11.187], [8.862, 0.682, 11.349], [7.15, 6.422, 11.978], [4.771, 2.489, 8.833], [0.835, 9.314, 11.398], [4.344, 6.412, 11.588], [3.667, 1.329, 8.457], [3.107, 6.764, 9.582], [2.744, 3.464, 5.383], [8.448, 7.494, 6.609], [9.335, 6.465, 17.949], [2.259, 10.065, 11.771], [3.612, 7.319, 6.339], [6.628, 4.624, 14.205], [7.721, 10.218, 5.871], [0.664, 5.128, 5.69], [2.115, 6.365, 8.388], [6.062, 6.389, 8.078], [2.089, 4.863, 12.608], [2.249, 4.91, 5.932], [8.604, 1.15, 8.164], [9.87, 1.815, 5.707], [5.622, 3.671, 11.242], [0.51, 8.842, 9.856], [9.219, 7.098, 10.609], [9.361, 3.34, 5.369], [0.924, 1.578, 5.242], [7.606, 2.42, 7.979], [9.434, 7.773, 7.887], [8.337, 8.736, 5.569], [10.147, 7.54, 9.342], [4.711, 6.505, 7.218], [4.147, 3.219, 14.152], [7.852, 10.403, 7.483], [7.524, -0.003, 11.966], [9.651, 4.77, 6.113], [9.295, 4.494, 7.686], [0.661, 6.311, 9.052], [6.132, 10.405, 5.525], [3.072, 6.178, 5.283], [9.286, 4.868, 12.18], [4.128, 8.732, 5.753], [7.008, 7.414, 7.303], [8.808, 6.131, 5.779], [6.715, 4.896, 8.067], [2.352, 7.602, 7.349], [9.292, 7.103, 13.384], [8.712, 0.802, 5.127], [5.13, 4.701, 16.27], [2.51, 1.845, 7.438], [8.865, 0.775, 9.715], [10.156, 5.593, 15.508], [0.484, 3.557, 10.742], [8.106, 1.22, 23.413], [5.338, 8.218, 18.267], [7.853, 10.035, 19.373], [6.803, 8.169, 19.653], [1.089, 9.848, 17.667], [8.076, 2.971, 21.459], [1.057, 7.937, 12.242], [2.61, 8.597, 15.019], [0.421, 8.206, 23.486], [3.946, 8.257, 19.765], [9.473, 3.139, 17.66], [1.415, 8.21, 19.586], [4.23, 4.709, 21.943], [8.109, 8.213, 23.422], [8.073, 9.96, 21.467], [8.848, 9.613, 17.515], [5.35, 2.962, 21.646], [2.86, 1.213, 23.425], [8.078, 6.471, 21.457], [3.951, 1.077, 19.779], [0.106, 6.465, 21.657], [2.616, 3.03, 19.411], [1.464, 4.674, 18.984], [6.755, 1.337, 19.584], [2.861, 8.204, 23.413], [6.82, 6.462, 23.039], [3.055, 3.203, 10.763], [9.486, 4.717, 21.944], [6.282, 9.974, 17.997], [6.416, 6.409, 17.894], [6.814, 2.966, 23.039], [2.826, 6.442, 21.465], [7.908, 6.366, 19.376], [5.306, 1.281, 18.184], [9.486, 8.212, 21.956], [2.82, 9.966, 21.468], [2.821, 2.953, 21.459], [2.859, 4.7, 23.419], [9.486, 1.214, 21.951], [0.419, 1.215, 23.481], [0.416, 4.715, 23.477], [6.817, 9.964, 23.047], [-0.076, 8.238, 18.102], [6.554, 2.948, 17.621], [0.098, 2.964, 21.66], [1.57, 9.96, 23.056], [5.67, 8.21, 23.471], [0.099, 9.962, 21.673], [8.136, 2.936, 19.266], [5.3, 4.638, 18.308], [5.665, 4.713, 23.468], [4.942, 7.828, 16.205], [8.106, 4.721, 23.41], [0.016, 4.835, 17.378], [2.289, 3.569, 14.521], [9.219, 1.157, 19.761], [3.996, 2.992, 18.028], [1.569, 6.456, 23.05], [2.466, 6.459, 19.422], [2.256, 1.256, 15.522], [4.229, 1.214, 21.949], [9.261, 4.686, 19.831], [5.667, 1.219, 23.472], [1.556, 1.433, 18.954], [9.744, 0.462, 15.473], [4.237, 8.208, 21.946], [2.481, 10.01, 19.228], [5.345, 9.963, 21.662], [9.286, 8.34, 19.79], [1.57, 2.96, 23.048], [5.352, 6.459, 21.648], [3.923, 4.78, 19.88], [6.788, 4.594, 19.62], [3.658, -0.16, 15.473], [5.074, 1.226, 16.108], [5.721, 5.208, 12.512], [2.682, 6.943, 13.111], [6.045, 6.278, 15.445], [2.976, 7.096, 16.271], [2.504, 5.69, 14.975], [5.785, 3.015, 15.285], [4.778, 10.034, 13.827], [7.564, 9.516, 15.022], [7.837, 6.837, 15.596], [3.848, 6.375, 17.962], [0.511, 1.408, 16.873], [4.312, 8.94, 10.673], [9.884, 8.269, 15.699], [3.746, 9.842, 17.586], [9.018, 2.21, 11.883], [6.636, 0.163, 13.707], [1.551, 2.525, 12.994], [4.843, 6.493, 13.889], [1.37, 6.808, 17.462], [7.042, 1.961, 14.23], [1.266, 3.539, 16.335]]}, "run_times": ["melt and quench of 2 cells with the learned potential PET-MAD, 64 runs (168 atoms): 2,030 to 7,468 s each on 4 vCPUs (AMD EPYC, Intel Xeon).", "r²SCAN relaxation, 128 runs (168 atoms): 374 to 7,427 s each on 16 vCPUs (AMD EPYC, Intel Xeon).", "HSE06 single point, 3 runs (168 atoms): 549 to 1,929 s each on 16 vCPUs (AMD EPYC, Intel Xeon)."]}